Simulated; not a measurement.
{"formula": "CaMn3(CO3)4", "space_group": "R32", "property": "magnetic ordering temperature, exchange couplings and magnons", "method": {"name": "r²SCAN+U (U = 1.7 eV on Mn) fit to collinear orders' energies, with a classical Monte Carlo", "program": "The DFT code and UppASD 6.0.2", "known_error": "On oxides and fluorides with a U it was mostly too low, and came within a quarter of the measured ordering temperature for 7 of 9 in our first test but only 1 of 11 in a second, where it gave 0.1 to 2 times the measured one, and it was far too high for a ferromagnetic iodide."}, "notes": ["These values belong to the calculated collinear order, which may well not be the real one, and another order would have others.", "The couplings are from the energies of collinear orders, with the relaxed crystal held. 14 runs were made, in cells of up to 40 atoms. The k-meshes have 20 to 54 points.", "The model leaves out anisotropy, which can hold a collinear order against a small gain.", "The Curie–Weiss temperature is much rougher than an ordering temperature, and can have the wrong sign where couplings compete.", "A coupling's neighbours are the number of such pairs that an atom of its first site has, on average.", "With the same couplings, quantum spins S would have mean-field and Curie–Weiss temperatures (S + 1)/S times as large as these classical ones.", "With a U the couplings and magnons may still be too strong. Classical spins order too low, which can hide that in the temperature.", "The remaining notes are on the crystal's structure and ground state.", "In our tests on oxides of divalent Mn or Ni, the gap in r²SCAN with a U was mostly too narrow, by up to 1.8 eV.", "r²SCAN+U can choose the wrong magnetic order, or give one to a crystal that really has none."], "caution": "Some of these results are doubtful; see the notes after them.", "values": {"neel_temperature_K": null, "mean_field_temperature_K": null, "curie_weiss_temperature_K": -17, "model_keeps_the_order": false, "magnon_bandwidth_meV": null, "mean_spins_with_what_they_induce_μB": {"Mn": 5.0}, "chief_couplings": [{"pair": "Mn–Mn", "distance_Å": 3.5, "neighbours": 2, "spins": "parallel", "J_meV": 0.65}, {"pair": "Mn–Mn", "distance_Å": 4.33, "neighbours": 2, "spins": "67% opposed", "J_meV": -0.47}, {"pair": "Mn–Mn", "distance_Å": 4.9, "neighbours": 4, "spins": "67% opposed", "J_meV": -0.67}, {"pair": "Mn–Mn", "distance_Å": 6.23, "neighbours": 6, "spins": "67% opposed", "J_meV": -0.34}]}, "structure": {"cell": {"a": 9.734, "c": 8.09}, "sites": [["Ca", "3a", 0, 0, 0], ["Mn", "9d", 0.534, 0, 0], ["C", "3b", 0, 0, 0.5], ["C", "9e", 0.4629, 0, 0.5], ["O", "9e", 0.5949, 0, 0.5], ["O", "9e", 0.868, 0, 0.5], ["O", "18f", -0.0008, 0.2003, 0.8244]], "relaxed_in": "r²SCAN+U (U = 1.7 eV on Mn)", "starting_structure": "a calculated one from the Alexandria database"}, "ground_state": {"method": "r²SCAN+U", "program": "dft", "energy_above_hull_meV_per_atom": 15, "magnetic_order": "antiferromagnetic"}, "notes_on_the_results": {"notes": ["They are fitted to E = −Σ J e·e over pairs of unit vectors, so a positive J favours parallel spins. There are 7 couplings, out to 6.4 Å, which take in those of longer bonds. Of the couplings, 2 are too small to tell from none, and taken as none. The fit misses the energies by 0.01 meV per spin, where those energies span 3.8 meV per spin.", "All of one atom's couplings add up to: Mn +3.20 meV. In such a sum each counts as positive where it favours this order. In the model, parallel spins lie 3.8 meV per spin above this order, with the structure held.", "Cooled in UppASD, the model ends in a spiral or canted state, 0.56 meV per spin below this order. That gain is 25.8% of the cooled state's energy. In that state the Mn–Mn pairs at 4.90 Å that are parallel in this order have a mean cosine of −0.46, and the Mn–Mn pairs at 6.23 Å that are parallel in this order have a mean cosine of −0.71.", "In a classical Monte Carlo (UppASD) the cooled state orders at 11 K, against 17 K in mean field. Since that state isn't the collinear order that was calculated, neither of its temperatures is given as a value."]}, "run_times": {"this_property": ["r²SCAN+U single point, 10 runs (40 atoms, spin-polarised): from 11 s to 24 s (both of those: 24 k-points) on 16 vCPUs (AMD EPYC), summing to 2.9 min.", "r²SCAN+U single point, 4 runs (spin-polarised): from 23 s (20 atoms, 54 k-points) to 36 s (40 atoms, 3×3×3 k-mesh) on 4 vCPUs (AMD EPYC), summing to 2.0 min.", "UppASD, classical Heisenberg Monte Carlo temperature scan with the model's ground state (6 spins and 42 couplings per cell, supercells of some thousands of spins): 31 s on 16 vCPUs (AMD EPYC).", "Together these used 63 vCPU-minutes."]}}